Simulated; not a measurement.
{"formula": "MoS2", "space_group": "P6_3/mmc", "property": "a calculation that gave no result", "of": {"calculation": "a search for hops in a learned potential", "settings": {"ion": "S", "by": "interstitial"}}, "method": {"name": "a search for hops in a learned potential, for the crystal as relaxed in r²SCAN+rVV10", "program": "UPET 0.3.1, and the DFT code"}, "caution": "The crystal's structure or ground state is in some doubt; see the notes after the results.", "structure": {"cell": {"a": 3.176, "c": 12.514}, "sites": [["Mo", "2b", 0, 0, 0.25], ["S", "4f", "1/3", "2/3", 0.1258]], "relaxed_in": "r²SCAN+rVV10", "starting_structure": "a calculated one from the Materials Project"}, "ground_state": {"method": "r²SCAN+rVV10", "program": "dft", "energy_above_hull_meV_per_atom": 5, "magnetic_order": "none"}, "notes_on_the_results": {"notes": ["No barrier is given for interstitial S, since the learned potential PET-MAD lets the extra S bond to another, as a neutral atom would and an ion wouldn't, so it may have missed the ion's own hops. So DFT had no sound path to calculate. The search ran in the learned potential PET-MAD, in a supercell of 54 atoms that repeats every 9.5 Å, with the crystal's lattice held. The interstitial and its saddles were then relaxed again in a cell of 324 atoms (16.5 Å), whose energies are given. The potential has no notion of charge. The interstitial can rest in several forms. Form A is at (0.33, 0.67, 0.01), with 1 S at 1.89 Å. Form B, which is 0.73 eV higher, is at (0.11, 0.21, 0.07), with 1 Mo at 2.50 Å and 1 S at 1.96 Å. Energies are counted from the interstitial's lowest form. The interstitial's lowest hop is one from form A to form A, of 1.53 Å, with its saddle at 0.17 eV. Of 40 candidate hops, 2 were followed to a saddle, and 1 of those proved to be several hops in a row. As the potential relaxes them, without DFT, the hops that it followed to a saddle cross the crystal in the ab plane at 0.17 eV. That figure doesn't count as a value. Every barrier, place, length and energy here, but the perfect crystal's, comes from structures that the learned potential relaxed and DFT didn't. In the supercell the potential has 0.15 eV for the saddle that limits its own easiest path, and on the same structures, with no atom moved, a second potential, PET-OMat, has −0.05 eV.", "The remaining notes are on the crystal's structure and ground state.", "The crystal lies 5 meV per atom above another structure of this formula, a measured one (COD 1531960) in space group P6_3/mmc too but with its atoms arranged differently.", "At its size, the gap in r²SCAN+rVV10 is typically 20 to 40% too narrow, by our tests, and can be under half the real one."]}, "run_times": {"this_calculation": ["The learned potential PET-MAD, relaxations and nudged elastic bands for an interstitial's hops (55 atoms, at least 2 paths, minima and saddles relaxed again with 325 atoms): 44 min on 16 vCPUs (AMD EPYC)."]}}